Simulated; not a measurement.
{"formula": "CaZn2Al", "space_group": "Cmcm", "property": "plasma frequency and Fermi velocity", "method": {"name": "r²SCAN", "program": "The DFT code and BoltzTraP2 26.3.1", "known_error": "In our tests on 28 metals, its plasma frequencies missed the measured ones by 13% in the median and were mostly too high, most of all in the magnets Fe and FeSn, at 1.7 and 2.6 times the measured."}, "notes": ["BoltzTraP2 interpolated the bands from 561 irreducible k-points. The sums over the Fermi surface are at 300 K, without spin–orbit coupling. The plasma frequency is Drude's, unscreened. All electrons are taken to have one mean free path λ, which isn't calculated. Correlations that make electrons heavier are left out."], "values": {"plasma_frequency_eV": 4.88, "rms_fermi_velocity_1e5_m_per_s": 7.12, "resistivity_times_mean_free_path_1e-16_ohm_m2": 15.9, "lowest_plasma_frequency_eV": 3.81, "highest_plasma_frequency_eV": 5.39, "resistivity_times_mean_free_path_along_best_axis_1e-16_ohm_m2": 13.2, "resistivity_times_mean_free_path_along_worst_axis_1e-16_ohm_m2": 23.1}, "structure": {"cell": {"a": 4.408, "b": 10.55, "c": 6.652}, "sites": [["Ca", "4c", 0, 0.0841, 0.25], ["Zn", "8f", 0, 0.3777, 0.0602], ["Al", "4c", 0, 0.7911, 0.25]], "relaxed_in": "r²SCAN", "starting_structure": "a calculated one from the Alexandria database"}, "ground_state": {"method": "r²SCAN", "program": "dft", "energy_above_hull_meV_per_atom": 39, "magnetic_order": "none"}, "notes_on_the_results": {"notes": ["The plasma frequency is 5.39 eV along c, 5.27 along a and 3.81 along b, with a root mean square of 4.88. On their own k-mesh, these sums have 0.35 states per eV and atom at the Fermi level.", "The resistivity times λ is 13.2 × 10⁻¹⁶ Ω m² along a, 14.3 along c and 23.1 along b, with a harmonic mean of 15.9."]}, "run_times": {"this_property": ["r²SCAN single point with band energies (8 atoms, 300 k-points, bands at 102 k-points): 17 s on 4 vCPUs (AMD EPYC).", "r²SCAN single point with band energies, 4 runs (8 atoms, 300 k-points): from 8 s (bands at 240 k-points) to 14 s (bands at 320 k-points) on 16 vCPUs (AMD EPYC), summing to 41 s.", "BoltzTraP2, band interpolation and Boltzmann transport, 3 runs (8 atoms, 4 bands): from 6 s (102 irreducible k-points) to 8 s (561 irreducible k-points) on 4 vCPUs (AMD EPYC), summing to 20 s.", "Together these used 13 vCPU-minutes."]}}